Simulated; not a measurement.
{"formula": "Sr2Fe2F10·H2O", "space_group": "Cmce", "property": "a calculation that gave no result", "of": {"calculation": "magnetocrystalline anisotropy", "settings": {"functional": "r2SCAN", "self-consistent": false}}, "method": {"name": "magnetocrystalline anisotropy, for the crystal as relaxed in r²SCAN+U (U = 2.5 eV on Fe)", "program": "dft"}, "notes": ["The remaining notes are on the crystal's structure and ground state.", "In our tests on five chlorides and bromides, the gap in r²SCAN with a U was up to 1.5 eV too narrow. We have tested no fluoride, whose gap may be several eV too narrow.", "r²SCAN+U can choose the wrong magnetic order, or give one to a crystal that really has none."], "caution": "The crystal's structure or ground state is in some doubt; see the notes after the results.", "structure": {"cell": {"a": 7.859, "b": 19.789, "c": 10.789}, "sites": [["Sr", "8e", 0.25, 0.2202, 0.25], ["Sr", "8f", 0, 0.1195, 0.5466], ["Fe", "8e", 0.25, 0.0342, 0.25], ["Fe", "8f", 0, 0.1822, 0.9369], ["O", "8f", 0, 0.0824, 0.9545], ["H", "16g", 0.1024, 0.0588, 0.9246], ["F", "8f", 0, 0.029, 0.212], ["F", "8f", 0, 0.18, 0.7536], ["F", "8f", 0, 0.1992, 0.1129], ["F", "8f", 0, 0.2189, 0.3986], ["F", "16g", 0.2001, 0.1055, 0.3649], ["F", "16g", 0.2112, 0.0342, 0.6248], ["F", "16g", 0.2416, 0.1885, 0.9218]], "relaxed_in": "r²SCAN+U (U = 2.5 eV on Fe)", "starting_structure": "a measured one from the Crystallography Open Database"}, "ground_state": {"method": "r²SCAN+U", "program": "dft", "energy_above_hull_meV_per_atom": 0, "magnetic_order": "antiferromagnetic", "kind_of_order_is_decided_in_this_method": false}, "notes_on_the_results": {"notes": ["The anisotropy is not settled, since the spins' response to spin–orbit coupling comes out unstable. An unstable response may be the method's fault, or the calculated collinear order may be no minimum.", "The remaining notes are on the crystal's structure and ground state.", "The magnetic order is undecided, since the lowest states are too close to rank with confidence."]}, "run_times": {"this_calculation": ["r²SCAN single point with force-theorem magnetic anisotropy, stopped by an error, 2 runs (68 atoms, 3×3×3 k-mesh, spin-polarised): 5.8 to 12 min each on 16 vCPUs (AMD EPYC).", "r²SCAN single point with force-theorem magnetic anisotropy, stopped by an error (68 atoms, 3×3×3 k-mesh, spin-polarised): 15 min on 32 vCPUs (Intel Xeon).", "Together these used 13 vCPU-hours."]}}